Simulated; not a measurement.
{"formula": "Mo2CoB2", "space_group": "Immm", "property": "surface energy and work function", "of": {"face": "(1 1 2)", "termination": "B, with Mo at 0.22 Å beneath it as cut"}, "method": {"name": "r²SCAN on a slab", "program": "dft", "known_error": "In our r²SCAN tests, work functions were 0.2 eV too low on average and up to 0.7 (37 faces of 16 crystals), and five elements' mean surface energies within 21% of measurement; compounds' are untested."}, "notes": ["The slab has no spin, so any moment that Co would take up at the face is left out.", "The surface stress is rough: in our test on one face of a metal, it went from 0.8 to 1.9 N/m with the mesh and the thickness.", "The cut breaks 24.8 Mo–B (2.32 to 2.50 Å), 20.6 Mo–Mo (2.84 to 3.15 Å), 16.5 Mo–Co (2.64 to 2.68 Å) and 8.3 Co–B (2.07 Å) bonds per nm², for the two new faces together.", "The slab is bare and stoichiometric. A learned potential (PET-OMat) chose its cut and starting positions, from which r²SCAN relaxed it. A reconstruction may have been missed, and no other thickness was tried."], "structure": {"cell": {"a": 3.154, "b": 4.538, "c": 7.08}, "sites": [["Mo", "4i", 0, 0, 0.2993], ["Co", "2b", 0, 0.5, 0.5], ["B", "4g", 0, 0.2943, 0]], "relaxed_in": "r²SCAN", "starting_structure": "a calculated one from the Materials Project", "slab": {"atoms": 30, "thickness_A": 12.5, "surface_cell": {"a": 4.49, "b": 5.53, "gamma": 102.4}}}, "values": {"surface_energy_J_per_m2": 3.18, "work_function_eV": 4.88, "tensile_surface_stress_averaged_over_directions_N_per_m": 3.9, "outer_atoms_move_out_from_slab_middle_A": {"B": -0.08}}, "ground_state": {"method": "r²SCAN", "program": "dft", "energy_above_hull_meV_per_atom": 0, "magnetic_order": "none"}, "run_times": {"this_property": ["The learned potential PET-OMat, first guess at the structure, which DFT may not use (5 atoms): 10 s on 4 vCPUs (Intel Xeon).", "The learned potential PET-OMat, screening and relaxations of candidate slabs, 3 runs (at most 112 atoms): from 27 s (1 face) to 82 s (12 faces) on 16 vCPUs, summing to 2.3 min.", "r²SCAN relaxation in a fixed cell, 6 runs (cell with vacuum): from 34 s (30 atoms, 63 k-points, 5 steps) to 61 s (40 atoms, 54 k-points, 5 steps) on 16 vCPUs, summing to 4.2 min.", "r²SCAN single point, 9 runs: from 24 s (20 atoms, 324 k-points, cell with vacuum) to 69 s (40 atoms, 117 k-points, cell with vacuum) on 16 vCPUs (AMD EPYC), summing to 5.8 min.", "r²SCAN single point, 2 runs (5 atoms): 54 s (4,160 k-points) and 57 s (4,104 k-points) on 4 vCPUs (AMD EPYC).", "Together these used 3.4 vCPU-hours.", "These runs were for 6 cuts of its faces together."]}}